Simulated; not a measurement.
{"property": "XPS core-level shifts at a defect", "host": "zinc-blende GaP", "formula": "GaP", "space_group": "F-43m", "defect": "Sn on a site of P", "symbol": "Sn_P(-1)", "charge": -1, "series": ["Core-level shifts of the host's atoms around a guest on a site of P in zinc-blende GaP"], "method": "Every value is calculated by DFT, and not measured, in the plane-wave PAW program VASP 6.6.1. The cell has 216 sites, on a lattice from r²SCAN in our DFT code, with one mean-value k-point, a cutoff of 410 eV, a finer grid for the density than usual and the PAW files Ga_GW, P_GW and Sn_d. The Ga that gets a hole has Ga_d_GW instead, whose d shell is in the valence, both with the hole and without, but not in the relaxation or the table of atoms. The start is the lowest state of this charge in an earlier search of many sites, shapes and spins, in r²SCAN and HSE06. Its relaxation is in the meta-GGA r²SCAN, as a closed shell. That state's bonds, charges and core levels are used to choose at most three atoms, within 5.5 Å of the defect. On that structure, r²SCAN, the screened hybrid HSE06 and the GGA PBEsol give each one's binding energy as the difference of two total energies (ΔSCF), without and with a whole core hole. Its electron leaves the cell, the valence electrons relax, and the atoms and the other core electrons are held. The hole has no spin, and there is no spin–orbit coupling. Such an energy holds a constant of the PAW file, so only its shift is given, from a reference in the same supercell. Our own code aligns each cell with the perfect one by its far atoms' core levels, and takes out the potential of a charged defect's images, as Kumagai and Oba's point charges (Phys. Rev. B 89, 195205) in the crystal's calculated static permittivity. Bader charges are from critic2, with the smooth valence density summed in the whole density's basins, so they can differ from all-electron ones. The warm-ups start from neutral atoms' density, which in a charged cell draws a harmless warning from VASP's mixer (BRMIX).", "definitions": "A positive shift is to a higher binding energy. It's that between two peaks of one sample, with one Fermi level, in the limit of few defects. A defect that moves the Fermi level also moves all the peaks together, which isn't counted. A charged defect's own potential is counted, with no screening by free carriers or by a nearby defect of the other sign. The initial-state part is from the Kohn–Sham core level in the ground state, and the screening part is the rest, which is negative where the electrons screen the hole better than at the reference. The final state is the one that an SCF with a closed shell reached, and there are no satellites, widths or intensities. Few atoms lie beside a dilute defect, so a shift doesn't show that its peak could be seen. A small v is a vacancy.", "lab_check": "This method missed its lab check, whose mark was a mean miss of 25%. On 36 shifts of a host's atom with one or two known bonds changed, r²SCAN's mean miss was 0.63 eV, or 56% of the measured shifts' mean size (59% in HSE06 and 52% in PBEsol). Of the 34 that were measured at 0.3 eV or more, it gave 33 the right sign and 1 almost no shift, but it gave the smaller shift of Si–H in silicon the wrong sign. All are lines of O, C, Si, Ge or As, so no metal's line was checked, and none was measured at a lone defect in a bulk crystal. They are of the same bond at a surface, at an interface or in a film, where its strain, screening and charge differ. Our shift was too large in 13 of the 14 where our defect was charged (mostly O–H), and too small in 15 of the 22 where it was neutral. On 6 shifts between two forms of a guest, mostly in heavily doped or implanted samples, r²SCAN's mean miss was 2.55 eV (89%), with every sign right. Most of that miss is from two shifts in SiO₂ between forms of opposite charge, which it made about 2.5 times too large.", "known_error": "In our tests in r²SCAN, a cell about twice as large moved 35 shifts at 16 charged defects by a mean 0.02 eV (1.5% of their mean size) and at most 0.08, and 12 shifts at 6 neutral ones by a mean 0.04 eV (6%) and at most 0.15, at a deep defect in silicon. A cutoff of 600 eV with harder PAW files for the light elements moved 20 shifts by a mean 0.01 eV (0.7%). Like atoms' core levels in the perfect cells differ by up to 0.04 eV, and mostly by under 0.01, so a shift of under 0.1 eV means little. Searching 47 defects again, with three times the random moves, found a state that was over 0.1 eV lower at 5 of their 154 stable charges (3%), all in oxides.", "notes": ["Sn's own line isn't given, as this defect is the reference for Sn's other forms in this crystal.", "With one k-point, atoms that should be alike beside a deep defect in silicon can differ in their places and shifts, and the most shifted of them is the one given. This host has shown the same error.", "In our tests on a few gas molecules, the frozen core of this PAW file for P made P 2p shifts about 8% larger than all-electron ΔSCF's in PySCF."], "lines": [{"line": "Ga 2p", "atom": "Ga3", "which": "the Ga whose bonds the defect changes most, or one of several such, which is on or near a site of its own, 2.5 Å from the nearest part of the defect", "neighbours_in_r²SCAN": "3 P at 2.36 Å and 1 Sn at 2.50 Å", "Bader_charge_in_r²SCAN_e": 0.56, "against": "the line of Ga in the perfect crystal", "shift_eV": {"r²SCAN": -0.81, "HSE06": -0.82, "PBEsol": -0.74}, "agreement_between_methods": "The three methods agree on the sign. They span 0.08 eV, or 10% of their mean size.", "parts_in_r²SCAN_eV": {"initial_state": -0.7, "screening": -0.11}, "alignment_and_images_included_in_r²SCAN_eV": -0.17, "reference_sites_in_r²SCAN": [{"neighbours": "4 P at 2.36 Å", "Bader_charge_e": 0.8}]}, {"line": "P 2p", "atom": "P14", "which": "of the P at and around the defect, the one with the largest initial-state shift, which is on or near a site of its own, 3.9 Å from the nearest part of the defect", "neighbours_in_r²SCAN": "4 Ga at 2.33 to 2.36 Å", "Bader_charge_in_r²SCAN_e": -0.8, "against": "the line of P in the perfect crystal", "shift_eV": {"r²SCAN": -0.33, "HSE06": -0.33, "PBEsol": -0.31}, "agreement_between_methods": "The three methods agree on the sign. They span 0.02 eV, or 6% of their mean size.", "parts_in_r²SCAN_eV": {"initial_state": -0.32, "screening": -0.01}, "alignment_and_images_included_in_r²SCAN_eV": -0.16, "reference_sites_in_r²SCAN": [{"neighbours": "4 Ga at 2.36 Å", "Bader_charge_e": -0.8}]}], "structure_in_r²SCAN": {"shape": "One Sn lies on a 4-fold site of P, with 4 Ga at 2.50 Å.", "largest_force_eV_per_Å": 0.02, "triplet_above_the_closed_shell_at_this_structure_and_k_point_eV": 1.89, "primitive_cell_Å": ["2.7260 -2.7260 0.0000", "-2.7260 0.0000 -2.7260", "2.7260 2.7260 0.0000"], "supercell_matrix": [[-3, -6, -3], [-3, 0, 3], [-3, 0, -3]], "nearest_image_Å": 16.4}, "run_times": ["r²SCAN relaxation in VASP, with core levels and a triplet's single point (216 atoms): 976 s on 16 vCPUs (AMD EPYC).", "r²SCAN relaxation of the perfect cell in VASP, with core levels (216 atoms): 505 s on 16 vCPUs (AMD EPYC).", "r²SCAN single point in VASP, and its Bader charges in critic2, 2 runs (216 atoms): 733 to 823 s each on 16 vCPUs (AMD EPYC).", "r²SCAN single points without a core hole and with each, in VASP, from a semilocal warm-up, 4 runs (216 atoms): 912 to 1,269 s each on 16 vCPUs (AMD EPYC, Intel Xeon).", "HSE06 single point without a core hole, in VASP, from a semilocal warm-up, 4 runs (216 atoms): 1,529 to 2,144 s each on 16 vCPUs (AMD EPYC, Intel Xeon).", "HSE06 single point with a core hole, in VASP, from a semilocal warm-up, 4 runs (216 atoms): 1,687 to 2,580 s each on 16 vCPUs (AMD EPYC).", "PBEsol single points without a core hole and with each, in VASP, from a semilocal warm-up, 4 runs (216 atoms): 366 to 544 s each on 16 vCPUs (AMD EPYC).", "PBEsol single point without a core hole, in VASP, from a semilocal warm-up (216 atoms): 176 s on 16 vCPUs (Intel Xeon)."]}